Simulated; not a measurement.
{"what": "the F 1s, Ga 2p, Al 2p and O 1s XPS lines at a defect", "defect": "a dangling bond on Ga, backed by three N", "passivant": "F", "place": "0.5 Å into the Al₀.₂₅Ga₀.₇₅N from interface 1, the metal face, (0001), of Al₀.₂₅Ga₀.₇₅N under SiO₂", "stack": "SiO₂ on the polar faces of Al₀.₂₅Ga₀.₇₅N", "series": ["XPS lines: F on the dangling bonds in a stack of SiO₂ on the polar faces of Al₀.₂₅Ga₀.₇₅N"], "model": "The clean cell has 266 atoms and is 11.5 × 11.5 Å in the plane. It repeats 12 Å of Al₀.₂₅Ga₀.₇₅N and 13 Å of amorphous SiO₂, with no vacuum. In the plane the Al₀.₂₅Ga₀.₇₅N has r²SCAN's lattice constant of GaN (a = 3.184 Å). About a quarter of each plane's cations are Al, at random, but its band edges are an ordered alloy's. The film is one small, fully bonded network of about 2.3 g/cm³, which stands in for the glass. Interface 1 has nine Ga–O and three Al–O bonds to the film. Interface 2 has seven N–Si and four N–Ga bonds to the film, with four Ga atoms in the film beside it. Both faces' bonding was chosen by counting electrons, to fill every bond and to offset the crystal's polarisation. The cell has one threefold Al atom and three threefold O atoms. The cell began with the bonds of a model of SiO₂ on the polar faces of GaN. That is one of 48 networks that were annealed by switching bonds under a model of springs, with six H atoms on chosen sorts of site. The learned potential PET-MAD relaxed the lowest, and r²SCAN chose among eight for a low energy, a clean gap, a small field in the channel and a usual density. The cell was aged until 47 anneals and pushes with PET-MAD proposed nothing that r²SCAN put 0.01 eV lower. r²SCAN then relaxed its atoms and its period. A real interface has many local structures, and this is only one.", "method": "XPS binding energies by ΔSCF in VASP 6.6.1, with plane waves to 420 eV and PAW potentials, in the screened hybrid HSE06, the meta-GGA r²SCAN and the GGA PBEsol, each self-consistent. A binding energy is the total energy with one core electron taken from one atom, less the ground state's, with the atoms held. The valence electrons relax about the hole. The hole is spherical and has no spin, and the other core electrons are frozen, so there are no multiplets, spin–orbit splittings, satellites or widths. The structures were relaxed beforehand in our DFT code's HSE06. The runs have the one k-point (¼, ¼, ¼). The electron leaves the cell, and the hole's periodic images are removed by this study's own solution of Komsa and Pasquarello's model, with the layers' calculated optical permittivities. That leaves a lone hole at its nearest interface, with the thick layer on each side going on for ever, and with any layer of under 8.5 Å between them as it is. No layer has free carriers. The defect has the lowest form that a search found near its site, from starts that were built by rule or proposed by learned potentials. It's named as it was built, and its bonds show what it became. Only a few of the added and near atoms have a hole. Most near ones were picked for a bond to an added atom or for the largest change of their potential in our DFT code, so they aren't typical. Each charge has the spin that a search for lower electronic states found in our DFT code, and keeps it with the hole. Of the charges that stayed at the defect, those given are up to three that HSE06 has lowest as the Fermi level crosses the gap of Al₀.₂₅Ga₀.₇₅N, with the one at its top, and the neutral one of a bare O vacancy. None under −4 was tried, and those over +4 only for some impurities and added protons. The defect's own images are removed by that model too, with static permittivities, and its cell is lined up with the clean stack at the far atoms. The PAW files are Al_GW, F, Ga_d, H, N, O and Si_GW. VASP's warning from BRMIX comes once, as a charged cell's run starts from neutral atoms' densities, and is harmless there. Where mixing didn't settle, a run went on by direct minimisation, and any error from FEXCP is that first try's.", "known_errors": "Against measurements, this study's HSE06 values (r²SCAN's at metals) were off on average by 0.32 eV (28.4%) in 55 shifts of atoms at interfaces or defects (with the right sign in 50 of the 51 of 0.3 eV or more), 0.33 eV (12.1%) in 16 shifts between layers (with the right sign in 16 of the 16 of 0.3 eV or more) and 0.42 eV (42% of a typical shift of 1 eV) in 38 lines counted from another element's or from a metal's Fermi level. Our marks are 25% with nine right signs in ten for each of the first two groups, and 0.5 eV for the third. By those, the first misses. Without GeO₂'s values, whose miss led us to change Ge's PAW file, the first group was 0.29 eV (26.6%) off, and the first misses. 49 more measured values have no calculated one. A measured peak's assignment to a bonding is itself often inferred, and some were measured on another shell, as Ga's and Ge's 3d. Of the shifts in the first two groups, Ga's 6 were 0.39 eV (55%) off, too small; O's 12 were 0.50 eV (32.1%) off. As a test of the frozen core, HSE06's shifts between gas molecules were set against all-electron ΔSCF in PySCF: F 1s was, on average over 9 shifts, 0.05 eV (3%) off, mostly too large; Ga 2p was, on average over 2 shifts, 0.08 eV (5%) too large; Al 2p was, on average over 2 shifts, 0.15 eV (12%) off; O 1s was, on average over 15 shifts, 0.02 eV (1%) off. In r²SCAN, a cell of twice the area moved six shifts in three clean stacks by up to 0.04 eV (4% of a shift of 1 eV), and a 4 × 4 mesh of k-points by up to 0.01. A shift between two layers includes this model's interface dipole. Its error can only be judged from the band offsets, which have the functional's own error too. In our DFT code's HSE06 its barrier for holes from Al₀.₂₅Ga₀.₇₅N into amorphous SiO₂, at its (0001) face, is 2.27 eV (70%) under one laboratory's measurement. Over this study's defects the size checks average 0.02, 0.03 and 0.07 eV at charges 0, ±1 and ±2 (about 9, 3 and 6% of the initial-state changes), though far-reaching forms have none. At ±3 and ±4, where few have one, the correction for the defect's images averages 0.4 eV (25%). No higher charge has one, so those are the least sure. ", "notes": ["With the defect in charge 0, the defect has rebonded, and left the site at which it was built; the passivant has left the defect's own atoms, and bonds to Al141."], "conventions": "A shift is positive where the binding energy is higher, and counts from a layer's mean line in the clean stack: Ga 2p and Al 2p from that of the Al₀.₂₅Ga₀.₇₅N and O 1s from that of the amorphous SiO₂. A mean line is that of the layer's regular inner atoms, with their mean initial state and the mean screening of up to three of them. A shift's initial-state part is that of the core's Kohn–Sham level in the ground state, and its final-state part is the rest, which comes from how the hole is screened. Each binding energy is calculated as a difference from the same line in a gas, and put on an absolute scale by the measured F 1s at 694.23 eV in HF (as given in Huang, J. Chem. Theory Comput., 20, 7990, 2024), Al 2p at 79.33 eV in Al(C₅H₇O₂)₃ (as given in Schaaf, Lawrence Berkeley Laboratory preprint LBL-4176, 1975, on an old scale that is probably about 0.2 eV low) and O 1s at 539.9 eV in H₂O (as given in Huang, J. Chem. Theory Comput., 20, 7990, 2024). A shift uses no measured value. The valence edge of Al₀.₂₅Ga₀.₇₅N is its bulk's, at the layer's middle in the clean stack, in each functional's own bands, and a crystal's includes spin–orbit coupling. Its distance from this cell's last filled level is our DFT code's, with r²SCAN's for PBEsol. A measurement from the Fermi level is higher by that level's height over the edge. An IAO charge is an atom's charge in our DFT code's intrinsic atomic orbitals, in HSE06, without the hole. Atoms keep their numbers in the clean stack. A depth counts from the plane that divides two layers, which an interface's own atoms can lie on either side of. Interface 1 is the metal face, (0001), of Al₀.₂₅Ga₀.₇₅N under SiO₂. Interface 2 is the N face, (000-1), of Al₀.₂₅Ga₀.₇₅N under SiO₂. Added atoms follow the last. A change is an atom's binding energy with the defect, less its own in the clean stack. Places in Å count from the defect's centre, with z across the layers.", "mean_lines_of_the_clean_stack": [{"line": "Al 2p", "layer": "Al₀.₂₅Ga₀.₇₅N", "inner_atoms": 12, "of_which_a_hole_counts_in_the_mean": 1, "shift_eV": "the zero", "Al 2p binding energy from the valence edge of Al₀.₂₅Ga₀.₇₅N, eV": {"HSE06": 71.51, "r²SCAN": 72.07, "PBEsol": 72.4}, "standard_deviation_of_their_initial_state_shifts_in_PBEsol_eV": 0.14, "slope_of_the_layer's_initial_state_shifts_along_z_in_PBEsol_eV_per_nm": -0.15, "part of the line that is screening by the other layers, in the continuum model, eV": 0.05}, {"line": "Ga 2p", "layer": "Al₀.₂₅Ga₀.₇₅N", "inner_atoms": 33, "of_which_a_hole_counts_in_the_mean": 1, "shift_eV": "the zero", "Ga 2p binding energy from the valence edge of Al₀.₂₅Ga₀.₇₅N, less that of gaseous GaCl₃ from the vacuum, eV": {"HSE06": -11.26, "r²SCAN": -10.67, "PBEsol": -10.31}, "standard_deviation_of_their_initial_state_shifts_in_PBEsol_eV": 0.1, "slope_of_the_layer's_initial_state_shifts_along_z_in_PBEsol_eV_per_nm": -0.15, "part of the line that is screening by the other layers, in the continuum model, eV": 0.05}, {"line": "O 1s", "layer": "amorphous SiO₂", "inner_atoms": 37, "of_which_a_hole_counts_in_the_mean": 3, "shift_eV": "the zero", "O 1s binding energy from the valence edge of Al₀.₂₅Ga₀.₇₅N, eV": {"HSE06": 529.44, "r²SCAN": 530.07, "PBEsol": 530.38}, "standard_deviation_of_their_initial_state_shifts_in_PBEsol_eV": 0.17, "slope_of_the_layer's_initial_state_shifts_along_z_in_PBEsol_eV_per_nm": 0.0, "part of the line that is screening by the other layers, in the continuum model, eV": -0.11}], "the_same_atoms_in_the_clean_stack": [{"atom": "Ga149", "place": "0.6 Å into the Al₀.₂₅Ga₀.₇₅N from interface 1", "bonds_angstrom": {"H155": 1.537, "N133": 1.988, "N123": 2.006, "N135": 2.019}, "iao_charge": 0.67, "Ga 2p shift, eV": {"HSE06": -0.32, "r²SCAN": -0.29, "PBEsol": -0.3}, "parts_of_PBEsol's_shift_eV": {"initial_state": -0.4, "final_state": 0.1}}, {"atom": "Al141", "place": "1.1 Å into the Al₀.₂₅Ga₀.₇₅N from interface 1", "bonds_angstrom": {"N123": 1.809, "N125": 1.817, "N126": 1.829}, "bond_angles_degrees": [116, 118, 120], "iao_charge": 1.2, "Al 2p shift, eV": {"HSE06": 0.67, "r²SCAN": 0.6, "PBEsol": 0.59}, "parts_of_PBEsol's_shift_eV": {"initial_state": 0.49, "final_state": 0.1}}, {"atom": "O152", "place": "0.9 Å into the amorphous SiO₂ from interface 1", "bonds_angstrom": {"Si201": 1.601, "Ga148": 1.808}, "bond_angles_degrees": [119], "iao_charge": -0.87, "O 1s shift, eV": {"HSE06": -1.63, "r²SCAN": -1.65, "PBEsol": -1.6}, "parts_of_PBEsol's_shift_eV": {"initial_state": -0.74, "final_state": -0.86}}], "with_the_defect": [{"charge": "0", "net_spin_moment_mu_B": 0, "Fermi levels at which our DFT code's HSE06 has it lowest of the charges that stayed at the defect, in eV over the valence edge of Al₀.₂₅Ga₀.₇₅N where that layer comes nearest, in a gap of 3.72 eV": [0.0, 3.72], "place": "at interface 1", "new_bonds_angstrom": {"Al141–F267": 1.67, "Ga149–O152": 2.06}, "atoms_with_a_hole": [{"atom": "F267", "which": "added", "place": "0.8 Å into the amorphous SiO₂ from interface 1", "bonds_angstrom": {"Al141": 1.67}, "iao_charge": -0.57, "F 1s binding energy from the valence edge of Al₀.₂₅Ga₀.₇₅N, eV": {"HSE06": 681.83, "r²SCAN": 682.5, "PBEsol": 682.72}}, {"atom": "Ga149", "which": "1.6 Å from the defect's centre", "place": "0.7 Å into the Al₀.₂₅Ga₀.₇₅N from interface 1", "bonds_angstrom": {"N123": 1.922, "N133": 1.946, "N135": 2.012, "O152": 2.056}, "iao_charge": 0.99, "Ga 2p shift, eV": {"HSE06": 0.73, "r²SCAN": 0.66, "PBEsol": 0.61}, "parts_of_PBEsol's_shift_eV": {"initial_state": 0.37, "final_state": 0.24}, "change_eV": {"HSE06": 1.05, "r²SCAN": 0.95, "PBEsol": 0.92}, "parts_of_PBEsol's_change_eV": {"initial_state": 0.77, "final_state": 0.15}}, {"atom": "Al141", "which": "bonded to the added F", "place": "0.9 Å into the Al₀.₂₅Ga₀.₇₅N from interface 1", "bonds_angstrom": {"F267": 1.67, "N125": 1.862, "N123": 1.864, "N126": 1.885}, "iao_charge": 1.21, "Al 2p shift, eV": {"HSE06": -0.41, "r²SCAN": -0.41, "PBEsol": -0.41}, "parts_of_PBEsol's_shift_eV": {"initial_state": -0.76, "final_state": 0.35}, "change_eV": {"HSE06": -1.08, "r²SCAN": -1.01, "PBEsol": -1.0}, "parts_of_PBEsol's_change_eV": {"initial_state": -1.25, "final_state": 0.25}}, {"atom": "O152", "which": "1.8 Å from the defect's centre", "place": "0.6 Å into the amorphous SiO₂ from interface 1", "bonds_angstrom": {"Si201": 1.629, "Ga148": 1.93, "Ga149": 2.056}, "bond_angles_degrees": [92, 123, 126], "iao_charge": -0.8, "O 1s shift, eV": {"HSE06": -0.74, "r²SCAN": -0.79, "PBEsol": -0.74}, "parts_of_PBEsol's_shift_eV": {"initial_state": 0.39, "final_state": -1.13}, "change_eV": {"HSE06": 0.89, "r²SCAN": 0.85, "PBEsol": 0.86}, "parts_of_PBEsol's_change_eV": {"initial_state": 1.13, "final_state": -0.27}}], "near_atoms_angstrom": {"F267": [1.36, -0.15, 0.75], "Ga149": [-1.36, 0.15, -0.75], "O152": [-1.03, -1.41, 0.56], "N123": [0.0, -0.9, -1.61], "Al141": [1.64, -0.38, -0.88], "N135": [-0.92, 2.08, -1.08], "Ga148": [-0.59, -2.61, -0.89], "Ga142": [0.95, 2.62, -0.7], "N126": [2.13, 1.33, -1.5], "N133": [-3.21, -0.15, -1.25], "O154": [2.46, 2.41, 0.78], "Ga108": [-0.08, -0.9, -3.48], "N125": [2.95, -1.63, -1.32], "N104": [-1.47, 0.4, -3.91], "O219": [3.26, 0.59, 2.58], "Si178": [2.74, 2.08, 2.4], "Ga146": [-3.67, -1.99, -0.65], "O259": [2.78, -1.98, 2.92], "Ga118": [-3.24, -0.13, -3.22]}, "PBEsol's initial-state changes of the near atoms' lines, with no hole, eV": {"Ga149 2p": 0.77, "O152 1s": 1.13, "N123 1s": -0.34, "Al141 2p": -1.25, "N135 1s": 0.53, "Ga148 2p": 0.55, "Ga142 2p": -0.11, "N126 1s": -0.47, "N133 1s": 0.26, "O154 1s": -0.09, "Ga108 2p": -0.21, "N125 1s": -0.36, "N104 1s": 0.04, "O219 1s": -0.35, "Si178 2p": -0.13, "Ga146 2p": 0.06, "O259 1s": -0.1, "Ga118 2p": 0.13}}], "agreement_of_the_functionals_on_the_changes": {"margin": 0.1, "all methods": {"on_each_atom's_sign": {"agree": 3, "disagree": 0}, "on_each_pair's_order": {"agree": 2, "disagree": 0, "too_close_to_tell": 1}}, "r²SCAN against HSE06": {"on_each_atom's_sign": {"agree": 3, "disagree": 0}, "on_each_pair's_order": {"agree": 2, "disagree": 0, "too_close_to_tell": 1}, "mean_difference": -0.0233, "mean_absolute_difference_as_percent_of_the_mean_size": 7.0, "mean_absolute_difference_in_changes_between_atoms_as_percent_of_their_mean_size": 8.0}, "PBEsol against HSE06": {"on_each_atom's_sign": {"agree": 3, "disagree": 0}, "on_each_pair's_order": {"agree": 2, "disagree": 0, "too_close_to_tell": 1}, "mean_difference": -0.0267, "mean_absolute_difference_as_percent_of_the_mean_size": 7.9, "mean_absolute_difference_in_changes_between_atoms_as_percent_of_their_mean_size": 9.9}}, "median minutes for one hole on 32 CPUs, with each functional starting from the last one's orbitals": {"PBEsol": 4.7, "r²SCAN": 5.2, "HSE06": 43.2}, "run_times": ["single points of the ground state in VASP, in PBEsol, then r²SCAN, then HSE06, 2 runs (266 atoms): 2,990 to 3,289 s each on 32 vCPUs (AMD EPYC, Intel Xeon).", "single points with a core hole in VASP, in PBEsol, then r²SCAN, then HSE06, 12 runs (266 atoms): 2,367 to 4,639 s each on 32 vCPUs (AMD EPYC, Intel Xeon)."]}